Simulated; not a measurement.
{"formula": "CaLa2HfP4", "space_group": "P2/m", "property": "Bader charges", "method": {"name": "r²SCAN, with Bader's analysis of the density", "program": "our DFT code", "known_error": "In our tests on over 100 crystals, our DFT code's and VASP's mean charges of an element differed by 0.01 e in the median, and by about 0.3 e at most, in perchlorates, where our DFT code's match a calculation with all the electrons."}, "notes": ["A Bader charge is not an oxidation state: in a salt it's usually smaller, and in an alloy it also counts how the atoms share the space.", "Our own script averages the atoms' charges, and gives any maximum of the density on a bond between two like atoms of a non-metal or metalloid to those atoms.", "Electrons between the atoms, as in an electride, count as an atom's unless the density has a maximum there.", "The values leave out spin–orbit coupling."], "values": {"mean_charges_e": {"Ca": 1.41, "La": 1.67, "Hf": 1.97, "P": -1.68}, "mean_basin_volumes_Å3": {"Ca": 13.1, "La": 21.8, "Hf": 14.6, "P": 30.4}}, "structure": {"cell": {"a": 7.02, "b": 4.083, "c": 7.126, "beta": 109.16}, "sites": [["Ca", "1a", 0, 0, 0], ["La", "1e", 0.5, 0.5, 0], ["La", "1g", 0.5, 0, 0.5], ["Hf", "1f", 0, 0.5, 0.5], ["P", "2m", 0.2222, 0, 0.7276], ["P", "2n", 0.2305, 0.5, 0.2621]], "relaxed_in": "r²SCAN", "starting_structure": "a calculated one from the Alexandria database"}, "ground_state": {"method": "r²SCAN", "program": "our DFT code", "energy_above_hull_meV_per_atom": 89, "magnetic_order": "none"}, "run_times": {"this_property": ["Our DFT code, r²SCAN single point with Bader charges (8 atoms, 432 k-points): 13 s on 16 vCPUs (AMD EPYC)."]}}